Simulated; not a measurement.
{"formula": "CaLaMnFeO6", "space_group": "Pc", "property": "effective masses", "method": {"name": "r²SCAN+U without spin–orbit coupling or phonons, as the bare bands' conductivity masses, averaged over each edge's carriers at 300 K", "program": "The DFT code and BoltzTraP2 26.3.1", "known_error": "We have no test on magnets, whose masses depend strongly on the functional and the U."}, "notes": ["A carrier's mass is the harmonic mean over directions.", "The distance to the next band is the least at one k-point, among the states within 0.1 eV of the edge.", "A density-of-states mass is that of one band with both spins which would hold as many carriers.", "The moments are held in their order, which a real crystal may have lost at 300 K. Another order, even of nearly the same energy, can halve or double a heavy mass.", "These masses can depend strongly on the U, and with the same U two codes differed by a quarter in one of our tests. Real carriers in such a crystal may hop as small polarons, which are left out.", "Coordinates of k are in the reciprocal axes of the conventional cell.", "The remaining notes are on the crystal's structure and ground state.", "In our tests on oxides, the gap in r²SCAN with a U missed measured ones by 0.5 eV on average, and was about as often too wide as too narrow.", "r²SCAN+U can choose the wrong magnetic order, or give one to a crystal that really has none."], "caution": "The crystal's structure or ground state is in some doubt; see the notes after the results.", "values": {"electron_mass_mₑ": 1.5, "electron_masses_by_direction_mₑ": {"along b": 1.4, "at 3° from the normal to the ab plane": 1.4, "at 3° from a": 1.6}, "electron_density_of_states_mass_mₑ": 2.5, "effective_density_of_conduction_states_at_300_K_per_cm3": 1e+20, "conduction_bottom_at": "Γ", "distance_to_the_next_conduction_band_of_its_spin_eV": 0.0, "distance_to_the_conduction_bottom_of_the_other_spin_eV": 0.02, "hole_mass_mₑ": 1.0, "hole_masses_by_direction_mₑ": {"along b": 0.81, "at 2° from a": 0.82, "at 2° from the normal to the ab plane": 1.8}, "hole_density_of_states_mass_mₑ": 1.8, "effective_density_of_valence_states_at_300_K_per_cm3": 6.1e+19, "valence_top_at": "zone-boundary point k = (0.5, 0, 0)", "distance_to_the_next_valence_band_of_its_spin_eV": 0.0, "distance_to_the_valence_top_of_the_other_spin_eV": 0.6}, "structure": {"cell": {"a": 5.427, "b": 5.438, "c": 9.385, "beta": 125.24}, "sites": [["Ca", "2a", 0, 0.2145, 0], ["La", "2a", 0.4877, 0.273, 0.4997], ["Mn", "2a", 0.2423, 0.2502, 0.7503], ["Fe", "2a", 0.7414, 0.2509, 0.2491], ["O", "2a", 0.0023, 0.4616, 0.7877], ["O", "2a", 0.0575, 0.0228, 0.2826], ["O", "2a", 0.4146, 0.472, 0.2118], ["O", "2a", 0.4812, 0.0319, 0.7174], ["O", "2a", 0.5588, 0.2595, 0.9944], ["O", "2a", 0.9363, 0.2359, 0.5051]], "relaxed_in": "r²SCAN+U (U = 1.7 eV on Mn and 2.5 eV on Fe)", "starting_structure": "a calculated one from the Materials Project"}, "ground_state": {"method": "r²SCAN+U", "program": "dft", "energy_above_hull_meV_per_atom": 0, "magnetic_order": "ferromagnetic"}, "notes_on_the_results": {"notes": ["The remaining notes are on the crystal's structure and ground state.", "The gap depends on the magnetic order: on the k-points of the final runs in r²SCAN+U, an order with opposed spins at +18.5 meV per Mn or Fe atom has a gap about 0.4 eV wider than the given order's."]}, "run_times": {"this_property": ["r²SCAN+U single point with band energies, 6 runs (20 atoms, 192 k-points, spin-polarised): from 56 s (bands at 55 k-points) to 2.6 min (bands at 320 k-points) on 16 vCPUs (AMD EPYC), summing to 11 min.", "BoltzTraP2, band interpolation and Boltzmann transport (20 atoms, 10 bands, 639 irreducible k-points): 37 s on 4 vCPUs (Intel Xeon).", "Together these used 3.0 vCPU-hours."]}}